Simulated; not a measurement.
{"fragment": "SiF3CH3", "formula": "SiCH3F3", "face": "HfSi(210)", "about": "Part of a network of reactions for the thermal atomic layer deposition of HfSi on itself. The slab was cut from the crystal at rev-vdW-DF2's lattice (a = 6.878, b = 3.778, c = 5.234 Å), and is 6.0 Å thick, with its lowest 42% of atoms held and Si outermost. In rev-vdW-DF2 it had the lowest surface energy of 39 endings of 9 low-index faces that aren't polar, each in its smallest cell, at chemical potentials midway between those of the film's equilibria with its two neighbouring solids. In rev-vdW-DF2's tests of this slab with Cl, CO and an adatom, a finer k-mesh than the energies' moved an energy of adsorption by up to 0.004 eV (0.2%), a wider cell (where the site was the same) by 0.009 eV (0.5%), and more held layers by 0.07 eV (4.1%), where the percentages are of those energies' mean size.", "method": "Plane-wave PAW DFT. rev-vdW-DF2 made the structures and vibrations, from starts that learned potentials proposed, and r²SCAN+rVV10, optB88-vdW and RPBE are single points on those structures. optB88-vdW is close kin to rev-vdW-DF2, so their agreement shows little, and RPBE has no dispersion, so it binds large fragments too weakly. A star marks what is adsorbed. Each fragment is alone in its cell on a clean face, where a film that grows is crowded and rough. Energies are electronic, with no zero-point energy unless they say so. The slab is Hf24Si24, with its lowest 20 atoms held, in a cell of 1.07 nm² by 25 Å, with a dipole correction. Its k-mesh is 2×2 shifted for structures and 3×3 for energies, which are extrapolated from a Gaussian smearing of 0.2 eV. Each energy had a search for lower electronic states. rev-vdW-DF2's also tested for a magnet, and the other methods have spin only where it found one. Free molecules and solids were relaxed in rev-vdW-DF2 too, in cells and meshes of their own, and each method has one cutoff for them and the slab. Atoms count as bonded within 1.22 times the sum of their covalent radii plus 0.1 Å, and hollows of different stacking aren't told apart. Wavenumbers are with the slab held still, so by the reduced mass the stretch of a bond to one of its atoms is too low, by up to about half where that atom is much the lighter.", "search": "The learned potential PET-MAD relaxed 112 starts, which were made by bringing the free molecule down onto the face, so a form that lies behind a barrier isn't among them. It then tried 96 changes to the lowest. Another learned potential relaxed 144 more starts. DFT relaxed 5 of the proposed structures.", "known_errors": ["Against 9 binding energies of H, O and small molecules on Ru, Rh and Ir, derived from measurements, the mean absolute error was 0.33 eV (29% of the mean size) in rev-vdW-DF2, 0.49 (43%) in r²SCAN+rVV10, 0.33 (29%) in optB88-vdW and 0.29 (25%) in RPBE. In rev-vdW-DF2, all of them were too strong. RPBE's error is mostly that of NH₃ and two alkanes, which it binds too weakly or not at all. In rev-vdW-DF2, 7 differences between them of over 0.2 eV (0.61 on average) were 25% off, and 100% had the right sign. So rev-vdW-DF2 missed our pass mark (0.2 eV and 25%, with differences under 50% off and 85% right in sign). Trends between faces are barely tested. No measured case had a halogen, a precursor or a large ligand, or was on Mo or a compound.", "A random 75 early fragments were searched again, about three times as hard and from another seed. In rev-vdW-DF2 that found a state over 0.1 eV lower (3% of a mean formation energy) in 6 of them, by at most 0.8 eV. The larger ones among them had had about 50 to 65 starts on PET-MAD, where later ones have 112."], "adsorption_energy_eV": {"reaction": "SiF3CH3(g) → SiF3CH3*", "rev-vdW-DF2": -0.57, "r²SCAN+rVV10": -0.69, "optB88-vdW": -0.66, "RPBE": 0.0, "range": "0.69 eV, 144% of their mean size (0.12 eV without RPBE)", "signs": "too near zero to tell"}, "formation_energy_eV": {"reaction": "CH4(g) + SiH4(g) + 3 HF(g) → SiF3CH3* + 4 H2(g)", "rev-vdW-DF2": -4.43, "r²SCAN+rVV10": -4.8, "optB88-vdW": -4.68, "RPBE": -3.37, "range": "1.43 eV, 33% of their mean size (0.37 eV without RPBE)", "signs": "agree"}, "desorption": {"about": "Whole, by detailed balance with an ideal gas, assuming that every collision sticks with no barrier, on 15 sites a nm². It may react sooner. The adsorbate's atoms vibrate harmonically on a rigid slab, with imaginary modes and those under 50 cm⁻¹ raised to that, which understates the entropy of what is loosely bound.", "°C": [200, 300, 400], "rev-vdW-DF2_zero_point_change_on_adsorbing_eV": 0.01, "free_energy_of_adsorption_at_10_Pa_eV": {"rev-vdW-DF2": [0.62, 0.86, 1.09], "r²SCAN+rVV10": [0.51, 0.74, 0.97], "optB88-vdW": [0.54, 0.77, 1.0]}, "log10_rate_constant_per_s": {"rev-vdW-DF2": [10.6, 11.4, 12.0], "r²SCAN+rVV10": [9.3, 10.4, 11.1], "optB88-vdW": [9.6, 10.6, 11.3], "range": [1.3, 1.0, 0.9]}, "unbound_at_this_structure_or_too_weakly_bound_for_a_rate_in": ["RPBE"]}, "in_rev-vdW-DF2": {"bonded": "F to 1 Hf", "bonds_to_the_slab_Å": {"F7–Hf(s)": [2.38]}, "own_bonds_Å": {"C1–H2": 1.1, "C1–H3": 1.1, "C1–H4": 1.1, "C1–Si5": 1.83, "Si5–F6": 1.58, "Si5–F7": 1.63, "Si5–F8": 1.59}, "bader_charge_e": -0.07, "bader_charges_e": {"C1": -0.81, "H2": 0.05, "H3": 0.05, "H4": 0.05, "Si5": 3.16, "F6": -0.85, "F7": -0.88, "F8": -0.84}, "work_function_eV": {"clean": 4.4, "with_it": 4.0}, "d_band_centre_of_the_bonded_atoms_when_clean_eV": 1.36, "largest_move_of_a_slab_atom_Å": 0.08, "wavenumbers_cm-1": "21 28 47 61 89 102 156 214 216 297 323 363 664 757 780 825 903 953 1261 1390 1400 2929 3009 3037", "poses_and_their_eV_above_it_on_the_structures_mesh": [["F to 1 Hf", 0.0], ["F to 1 Hf", 0.02]], "structure_Å": "C1 0.00 0.00 3.24; H2 0.01 -1.10 3.17; H3 -0.52 0.29 4.16; H4 -0.56 0.40 2.38; Si5 1.70 0.65 3.25; F6 1.79 2.23 3.10; F7 2.59 0.05 2.02; F8 2.53 0.24 4.54; Hf(s) 2.78 -0.11 -0.35"}, "run_times": ["a search for a fragment's poses with the learned potential PET-MAD (56 atoms): 308 s on 16 vCPUs (AMD EPYC).", "relaxations with a learned potential, and not DFT (56 atoms): 11 s on one shared H100.", "rev-vdW-DF2 relaxation of a slab, 6 runs (48 to 56 atoms): 69 to 195 s each on 16 vCPUs (AMD EPYC, Intel Xeon).", "rev-vdW-DF2 single point on a slab, with a search for lower electronic states, 3 runs (48 to 56 atoms): 46 to 747 s each on 16 vCPUs (AMD EPYC, Intel Xeon).", "r²SCAN+rVV10 single point on a slab, with a search for lower electronic states, 2 runs (48 to 56 atoms): 94 to 127 s each on 16 vCPUs (AMD EPYC).", "optB88-vdW single point on a slab, with a search for lower electronic states, 2 runs (48 to 56 atoms): 46 to 55 s each on 16 vCPUs (AMD EPYC, Intel Xeon).", "RPBE single point on a slab, with a search for lower electronic states, 2 runs (48 to 56 atoms): 33 to 104 s each on 16 vCPUs (AMD EPYC, Intel Xeon).", "rev-vdW-DF2 force constants of an adsorbate by finite differences in the DFT code, 2 runs (56 atoms): 268 to 292 s each on 16 vCPUs (AMD EPYC)."]}